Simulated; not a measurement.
{"formula": "La2CuGe2", "space_group": "C2/m", "property": "magnetic ground state among collinear orders", "method": {"name": "r²SCAN", "program": "dft", "known_error": "On metals with no moment on V to Ni or in an f shell in our tests, it told rightly whether a magnet has a net moment or is an antiferromagnet in 4 of 7, gave moments to 7 of 18 that have no magnetic order, and made weak magnets' moments several times too large. Its competing phases and elements may have used any of our builds. Put on one zero, their energies agreed within 0.13 meV per atom in nine of ten, but about one magnetic run in fifty ended in another state."}, "notes": ["The moments are spins alone, and a site's is that within a sphere whose radius is about 0.4 of its atom's shortest bond.", "A label such as La1 counts that element's sites, in the structure's order."], "caution": "Some of these results are doubtful; see the notes after them.", "values": {"magnetic_order": "antiferromagnetic", "kind_of_order_is_decided_in_this_method": true, "net_moment_μB_per_formula_unit": 0.0, "site_moments_μB": {"La1": [0.05, -0.05], "La2": [0.06, -0.06]}, "list_of_orders": [{"order": "the ground state's order (spins opposed in all of the La1–La1 pairs at 3.61 Å, all at 3.80 Å and none at 8.16 Å)", "energy_meV_per_magnetic_atom": -9.3}, {"order": "spins opposed in all of the La1–La1 pairs at 3.61 Å, none at 3.80 Å and all at 8.16 Å", "energy_meV_per_magnetic_atom": -5.6}, {"order": "spins opposed in none of the La1–La1 pairs at 3.61 Å, none at 3.80 Å and all at 8.16 Å (0.2 μB on La)", "energy_meV_per_magnetic_atom": -1.1}, {"order": "parallel spins (0.2 μB on La)", "energy_meV_per_magnetic_atom": 0}]}, "structure": {"cell": {"a": 11.305, "b": 4.367, "c": 11.028, "beta": 118.62}, "sites": [["La", "4i", 0.1093, 0, 0.4112], ["La", "4i", 0.2896, 0, 0.8502], ["Cu", "4i", 0.4472, 0, 0.1866], ["Ge", "4i", 0.0418, 0, 0.9126], ["Ge", "4i", 0.3899, 0, 0.3808]], "relaxed_in": "r²SCAN", "starting_structure": "a calculated one from the Alexandria database"}, "ground_state": {"method": "r²SCAN", "program": "dft", "energy_above_hull_meV_per_atom": 46}, "notes_on_the_results": {"notes": ["By their coarse meshes of k-points, the list's energies can be several meV off.", "Spins are opposed in all of the La1–La1 pairs at 3.57 Å and in all at 3.82 Å. DFT often gives a metal weak moments that the real one lacks, so this one's may not be real.", "This is the lowest state found from 13 collinear starts. The list's distances and energies, per La, are from rougher runs with fewer k-points, on the structure relaxed from parallel spins. With the two compared states relaxed and with the full k-points, this state lies 9.7 meV per La below parallel spins. Most of the moment lies outside the spheres of the atoms that count as magnetic, so these energies aren't couplings between those atoms' spins. The list leaves out the state without moments, which lies at +14.8."]}}